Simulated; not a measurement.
{"material": "amorphous SiO₂/largely crystalline HfO₂ with an oxide layer of 75% Nb and 25% Mo", "family": "dipole layers between amorphous silica and largely crystalline hafnia", "design": {"dopant": "Mo", "codopant": "Nb", "share": 75}, "added_cations_1e14_per_cm2": {"Mo": 1.81, "Nb": 5.44}, "method": "Learned potentials made this structure. NEP89 quenched the two films, and PET-MAD relaxed them, and then, with every mass set to 25 u, melted the middle of the stack at 5000 K, held it at 3200 K for 4.5 ps, cooled it to 1400 K in 9 ps and then to 100 K, and relaxed it. r²SCAN at 500 eV (PAW, Γ point, dipole correction) then relaxed it for up to 12 steps, towards 0.12 eV/Å. Atoms tagged 0 stayed where the potentials put them, and those tagged 2 moved as one body. The undoped stacks' and crystalline oxides' values were calculated beforehand in the DFT code, with the same PAW files. A threshold shift is the vacuum step of a blank, which is the same stack with a layer of HfO₂, less this stack's.", "check_against_measurements": "This method missed its check: for six elements, differences between mean shifts were 0.32 V off, where 0.25 was allowed and predicting no change gives 0.44. That supports a large change's direction, and not its size. The other quantities are unchecked. No measured shift was compared for Mo. No measured shift was compared for Nb.", "limits": "There is no silicon channel, gate metal or fixed charge, and the layer was put at the interface by hand. The potentials have no explicit long-range electrostatics. PET-MAD's energies favour large dipoles more than r²SCAN's do, so it probably exaggerates differences between layers. The slab's free faces can set its gap. The melt's height is fixed by an assumed volume for each oxide, which the added thickness mostly repeats.", "note": "This is one small glass. Its step scatters from glass to glass by 0.6 to 1.2 V, depending on the layer, so only the mean of many is a prediction. A state's shares are as the DFT code divides it among the atoms, and another division would give other shares.", "zero_of_the_shifts": "The blank only adds HfO₂ to HfO₂, which should shift nothing, yet its vacuum step lies 0.26 ± 0.05 V from that of the stack with no layer, for an unknown cause. So the zero of these shifts is unsure by about that much, and those from the blank were mostly more negative than the measured ones. This layer's mean shift is negative from the blank and positive from the stack with no layer, so the calculation doesn't show which way it moves a threshold.", "threshold_shift_of_all_cells_V": {"mean": -0.178, "standard_error": 0.065, "cells": 124, "mean_from_the_stack_with_no_layer": 0.084}, "r2SCAN": {"vacuum_step_hafnia_less_silica_eV": -1.048, "slab_gap_eV": 2.968, "highest_filled_state_shares": {"Si": 0.0, "O": 0.96, "Hf": 0.04, "Nb": 0.0, "Mo": 0.0}, "lowest_empty_state_shares": {"Si": 0.01, "O": 0.35, "Hf": 0.01, "Nb": 0.41, "Mo": 0.22}, "threshold_shift_V": -0.785, "largest_force_left_eV_per_angstrom": 0.113, "dopants": {"Mo": {"effective_coordination_number": 4.06, "oxygen_bond_angstrom": 1.777, "share_of_its_oxygens_on_Si": 0.11, "share_of_its_oxygens_on_Hf": 0.56}, "Nb": {"effective_coordination_number": 4.58, "oxygen_bond_angstrom": 1.912, "share_of_its_oxygens_on_Si": 0.36, "share_of_its_oxygens_on_Hf": 0.43}}, "Si_O_Si_bridges": 42, "oxygens_on_one_Si": 12, "O_O_bonds": 0}, "structure_from_the_learned_potentials": {"cell_angstrom": [10.5, 10.5, 30.0], "elements": "Si O O O O Si O Si O O O O O O O O Si O O O O Si Si O Si Si Si Si O O O O O O O O O Si O O O Si Si O O O Si O Si Si Si Si O O Si O O O O O O O Si Si O O Si Si O Si O O Hf O O O Hf O O Hf O Hf Hf Hf O O O Hf Hf Hf O O O O O O O O O O O Hf O Hf Hf O O O Hf Hf O Hf O Hf O O O O O Hf Hf O O O O O Hf O O O O Hf Hf O Hf O O O O O O O Hf Hf O O O O O O O O O Nb O O O O Mo Nb O O O O O Nb Nb O Mo O Nb Nb O", "tags": "11111001100110100000000001110111011111111100100110011011011010110000000121211111112121121212121212212222112111111121222221222111221221112222122211111111111111111111111111111", "positions_angstrom": [[0.16, 9.18, 10.748], [6.561, 4.429, 11.851], [7.759, 2.152, 13.365], [0.706, 7.7, 11.021], [4.057, 0.04, 10.375], [8.188, 0.898, 6.816], [1.486, 5.811, 5.167], [4.531, 10.444, 11.932], [0.849, 5.291, 12.294], [5.612, 6.841, 7.163], [10.018, 4.666, 8.426], [8.321, 3.618, 10.063], [8.267, 5.667, 14.256], [2.063, 1.444, 7.787], [8.072, 10.129, 13.216], [3.98, 1.221, 5.838], [5.26, 0.381, 6.409], [0.76, 6.857, 7.482], [5.217, 0.581, 8.009], [10.128, 4.132, 5.92], [8.543, 2.496, 7.142], [6.962, 6.324, 7.962], [1.515, 7.2, 6.076], [6.756, 0.891, 6.004], [4.861, 9.972, 9.118], [1.585, 6.351, 11.28], [9.34, 2.386, 10.458], [7.378, 2.641, 14.858], [9.312, 0.175, 5.842], [3.408, 0.731, 12.805], [8.392, 6.063, 11.512], [4.604, 5.311, 13.42], [3.102, 7.544, 6.29], [6.455, 7.17, 13.019], [5.992, 0.603, 12.058], [4.53, 8.942, 12.465], [6.326, 9.418, 9.721], [0.739, 3.697, 12.651], [1.23, 10.155, 9.981], [10.339, 1.74, 9.3], [6.717, 5.58, 9.412], [5.595, 4.099, 13.084], [1.259, 4.335, 5.88], [4.125, 8.691, 8.425], [1.623, 5.679, 9.77], [7.865, 5.227, 7.096], [2.407, 1.551, 6.157], [9.8, 4.452, 17.78], [8.021, 6.678, 13.004], [0.943, 5.465, 8.303], [9.067, 4.085, 7.175], [7.836, 9.156, 9.135], [9.884, 0.707, 14.865], [0.387, 9.993, 7.706], [7.529, 0.898, 12.381], [6.915, 1.484, 15.862], [1.448, 0.438, 5.461], [8.379, 1.192, 11.029], [4.743, 2.888, 12.459], [7.754, 7.709, 8.395], [10.193, 2.99, 11.662], [8.077, 10.421, 8.161], [7.538, 4.925, 10.67], [3.352, 2.326, 12.984], [0.643, 8.482, 5.523], [5.111, 9.277, 6.084], [0.287, 9.986, 6.083], [4.492, 8.036, 6.968], [2.027, 2.975, 5.423], [0.948, 0.635, 8.707], [1.867, 4.512, 7.383], [2.161, 3.034, 12.218], [8.43, 9.721, 23.295], [8.046, 2.672, 21.197], [4.549, 9.714, 24.781], [2.66, 9.902, 21.051], [1.352, 1.03, 20.786], [2.828, 9.175, 17.562], [8.546, 6.595, 17.156], [3.961, 2.718, 19.527], [2.99, 6.802, 11.983], [6.398, 7.988, 20.949], [0.595, 0.96, 24.392], [9.098, 2.75, 19.22], [7.315, 0.972, 23.011], [7.464, 7.886, 19.341], [4.442, 7.89, 19.309], [5.847, 0.967, 24.405], [8.885, 6.286, 19.201], [3.187, 6.206, 23.3], [10.111, 0.45, 20.001], [1.74, 9.708, 24.819], [2.755, 6.012, 21.195], [4.549, 6.209, 24.782], [3.146, 6.272, 17.669], [1.742, 6.205, 24.819], [2.536, 1.113, 19.162], [6.995, 6.221, 24.833], [1.744, 2.706, 24.818], [9.75, 1.898, 17.484], [4.599, 4.465, 22.817], [0.598, 7.958, 24.396], [4.596, 0.962, 22.82], [0.596, 4.458, 24.395], [1.32, 4.512, 20.946], [7.572, 1.291, 19.097], [4.552, 2.717, 24.774], [9.939, 8.055, 19.58], [6.483, 0.411, 17.445], [3.935, 5.966, 19.606], [1.646, 0.912, 16.127], [6.583, 1.017, 20.857], [5.474, 2.654, 20.991], [1.267, 5.14, 17.654], [9.842, 0.972, 22.808], [2.678, 2.73, 21.221], [9.847, 7.966, 22.812], [4.6, 7.957, 22.823], [9.8, 9.721, 24.766], [5.846, 4.468, 24.407], [8.433, 6.221, 23.3], [0.42, 3.256, 14.171], [7.318, 7.969, 23.015], [6.995, 2.719, 24.827], [6.992, 9.719, 24.824], [5.103, 0.989, 19.012], [6.613, 4.435, 20.858], [5.444, 9.775, 20.776], [2.069, 0.958, 23.004], [9.801, 6.216, 24.774], [0.321, 5.635, 19.667], [8.431, 2.722, 23.296], [3.185, 9.708, 23.302], [0.83, 7.315, 17.47], [3.828, 9.858, 19.412], [0.641, 8.87, 15.12], [9.844, 4.469, 22.811], [2.073, 7.956, 23.01], [7.317, 4.474, 23.016], [2.069, 4.457, 23.005], [0.257, 2.872, 20.364], [9.803, 2.717, 24.768], [5.848, 7.965, 24.409], [3.185, 2.709, 23.297], [5.424, 9.235, 17.375], [2.475, 4.309, 19.232], [5.124, 4.39, 19.345], [9.117, 7.831, 13.393], [9.14, 9.113, 10.146], [0.373, 5.624, 15.745], [7.967, 9.756, 21.122], [8.082, 9.772, 17.668], [3.288, 2.725, 14.576], [9.114, 5.338, 15.959], [7.86, 4.398, 19.289], [8.673, 3.352, 15.575], [4.143, 7.613, 15.008], [3.967, 2.97, 17.455], [1.151, 8.916, 16.891], [8.959, 9.537, 19.332], [6.219, 3.723, 14.539], [0.07, 9.862, 17.796], [5.544, 6.192, 20.97], [8.096, 6.132, 21.178], [1.528, 3.337, 16.68], [9.785, 9.564, 13.807], [4.506, 7.195, 13.214], [0.169, 9.91, 12.242], [3.161, 1.974, 16.227], [5.821, 6.427, 17.108], [0.034, 2.206, 15.849], [4.558, 7.573, 16.971], [4.36, 0.741, 16.226]]}, "structure_after_r2SCAN": {"cell_angstrom": [10.5, 10.5, 30.0], "elements": "Si O O O O Si O Si O O O O O O O O Si O O O O Si Si O Si Si Si Si O O O O O O O O O Si O O O Si Si O O O Si O Si Si Si Si O O Si O O O O O O O Si Si O O Si Si O Si O O Hf O O O Hf O O Hf O Hf Hf Hf O O O Hf Hf Hf O O O O O O O O O O O Hf O Hf Hf O O O Hf Hf O Hf O Hf O O O O O Hf Hf O O O O O Hf O O O O Hf Hf O Hf O O O O O O O Hf Hf O O O O O O O O O Nb O O O O Mo Nb O O O O O Nb Nb O Mo O Nb Nb O", "tags": "11111001100110100000000001110111011111111100100110011011011010110000000121211111112121121212121212212222112111111121222221222111221221112222122211111111111111111111111111111", "positions_angstrom": [[0.134, 9.157, 10.704], [6.433, 4.169, 11.64], [7.781, 2.017, 13.197], [0.628, 7.656, 10.957], [3.988, 0.062, 10.31], [8.188, 0.898, 6.816], [1.486, 5.811, 5.167], [4.408, 10.481, 11.876], [0.757, 5.24, 12.255], [5.612, 6.841, 7.163], [10.018, 4.666, 8.426], [8.115, 3.527, 9.724], [7.904, 5.48, 14.021], [2.063, 1.444, 7.787], [7.9, 9.959, 12.856], [3.98, 1.221, 5.838], [5.26, 0.381, 6.409], [0.76, 6.857, 7.482], [5.217, 0.581, 8.009], [10.128, 4.132, 5.92], [8.543, 2.496, 7.142], [6.962, 6.324, 7.962], [1.515, 7.2, 6.076], [6.756, 0.891, 6.004], [4.861, 9.972, 9.118], [1.484, 6.304, 11.244], [9.161, 2.369, 10.264], [7.119, 2.428, 14.606], [9.312, 0.175, 5.842], [3.244, 0.728, 12.713], [8.266, 5.88, 11.36], [4.601, 5.313, 13.256], [3.102, 7.544, 6.29], [6.338, 7.174, 12.72], [5.816, 0.751, 12.021], [4.451, 8.979, 12.393], [6.317, 9.428, 9.738], [0.419, 3.656, 12.518], [1.216, 10.149, 9.977], [10.307, 1.726, 9.258], [6.567, 5.566, 9.345], [5.343, 3.975, 12.796], [1.259, 4.335, 5.88], [4.125, 8.691, 8.425], [1.616, 5.634, 9.761], [7.865, 5.227, 7.096], [2.407, 1.551, 6.157], [9.494, 4.245, 17.48], [7.839, 6.552, 12.803], [0.943, 5.465, 8.303], [9.067, 4.085, 7.175], [7.819, 9.158, 9.126], [9.567, 0.521, 14.721], [0.387, 9.993, 7.706], [7.409, 0.836, 12.178], [6.644, 1.209, 15.521], [1.448, 0.438, 5.461], [8.216, 1.157, 10.81], [4.261, 3.04, 12.052], [7.754, 7.709, 8.395], [9.798, 3.173, 11.485], [8.077, 10.421, 8.161], [7.394, 4.78, 10.506], [3.026, 2.316, 12.747], [0.643, 8.482, 5.523], [5.111, 9.277, 6.084], [0.287, 9.986, 6.083], [4.492, 8.036, 6.968], [2.027, 2.975, 5.423], [0.948, 0.635, 8.707], [1.867, 4.512, 7.383], [1.695, 2.777, 12.03], [7.972, 9.578, 22.996], [7.647, 2.539, 20.891], [4.091, 9.571, 24.482], [2.248, 9.753, 20.755], [0.96, 0.876, 20.488], [2.446, 9.009, 17.346], [8.198, 6.425, 16.889], [3.573, 2.577, 19.258], [2.896, 6.776, 11.892], [5.956, 7.85, 20.643], [0.137, 0.816, 24.093], [8.715, 2.62, 18.937], [6.857, 0.829, 22.713], [7.064, 7.75, 19.06], [4.077, 7.744, 19.106], [5.388, 0.824, 24.107], [8.484, 6.178, 18.945], [2.729, 6.062, 23.002], [9.72, 0.291, 19.717], [1.282, 9.564, 24.52], [2.321, 5.876, 20.906], [4.091, 6.065, 24.484], [2.789, 6.15, 17.408], [1.283, 6.061, 24.521], [2.157, 0.972, 18.875], [6.536, 6.077, 24.534], [1.286, 2.562, 24.52], [9.446, 1.708, 17.268], [4.141, 4.321, 22.519], [0.139, 7.814, 24.098], [4.137, 0.819, 22.521], [0.138, 4.314, 24.096], [0.904, 4.362, 20.663], [7.189, 1.167, 18.783], [4.094, 2.573, 24.476], [9.542, 7.936, 19.319], [6.093, 0.288, 17.155], [3.544, 5.824, 19.361], [1.363, 0.835, 15.801], [6.191, 0.881, 20.549], [5.076, 2.514, 20.723], [0.909, 5.002, 17.392], [9.384, 0.828, 22.509], [2.269, 2.584, 20.93], [9.388, 7.822, 22.514], [4.141, 7.813, 22.524], [9.341, 9.577, 24.467], [5.388, 4.324, 24.109], [7.974, 6.077, 23.002], [0.022, 3.19, 14.008], [6.859, 7.825, 22.716], [6.537, 2.575, 24.529], [6.534, 9.575, 24.526], [4.727, 0.871, 18.748], [6.224, 4.292, 20.55], [5.032, 9.657, 20.516], [1.61, 0.814, 22.705], [9.342, 6.072, 24.475], [-0.113, 5.477, 19.413], [7.972, 2.578, 22.998], [2.727, 9.565, 23.003], [0.418, 7.137, 17.314], [3.462, 9.733, 19.133], [0.426, 8.667, 14.907], [9.386, 4.326, 22.513], [1.615, 7.812, 22.712], [6.859, 4.331, 22.718], [1.611, 4.313, 22.707], [-0.133, 2.718, 20.07], [9.345, 2.574, 24.469], [5.39, 7.821, 24.111], [2.727, 2.565, 22.998], [4.986, 9.145, 17.238], [2.086, 4.174, 18.957], [4.735, 4.252, 19.074], [8.952, 7.661, 13.249], [9.122, 9.103, 10.114], [0.049, 5.504, 15.495], [7.548, 9.631, 20.818], [7.658, 9.614, 17.37], [3.007, 2.782, 14.321], [8.792, 5.171, 15.709], [7.48, 4.27, 18.973], [8.278, 3.207, 15.451], [3.94, 7.548, 14.814], [3.652, 2.844, 17.196], [0.784, 8.707, 16.688], [8.551, 9.407, 19.03], [5.866, 3.351, 14.195], [-0.35, 9.695, 17.48], [5.137, 6.035, 20.72], [7.674, 5.986, 20.884], [1.226, 3.191, 16.444], [9.548, 9.432, 13.64], [4.408, 7.184, 13.042], [0.091, 9.858, 12.199], [2.865, 1.906, 15.92], [5.488, 6.321, 16.954], [-0.273, 2.068, 15.661], [4.216, 7.444, 16.769], [4.064, 0.664, 15.892]]}, "run_times": ["melt and quench of 2 cells with the learned potential PET-MAD, 64 runs (173 atoms): 2,499 to 8,274 s each on 4 vCPUs (AMD EPYC, Intel Xeon).", "r²SCAN relaxation, 127 runs (173 atoms): 129 to 1,338 s each on 16 vCPUs (AMD EPYC, Intel Xeon).", "HSE06 single point, 4 runs (173 atoms): 445 to 1,099 s each on 16 vCPUs (AMD EPYC, Intel Xeon)."]}